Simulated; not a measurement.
{"formula": "Y3BiO3", "space_group": "C2/m", "property": "surface energy and band edges", "of": {"face": "(1 0 0)", "termination": "O, with YBi at 0.67 Å beneath it as cut"}, "method": {"name": "r²SCAN on a slab, with HSE06 for the band edges that are marked so", "program": "dft", "known_error": "In our tests on ten faces, ionisation energies were on average 0.4 eV off in HSE06 and 0.8 in r²SCAN, and up to 1.1 and 1.7 too low (MgO), and seven faces' affinities 0.3 and 0.4 eV off on average, and up to 0.9 and 1.2; the surface energy is untested."}, "notes": ["The band edges given are the crystal's own.", "The surface stress is rough: in our test on one face of a metal, it went from 0.8 to 1.9 N/m with the mesh and the thickness.", "The cut breaks 8.7 Y–Bi (3.39 Å) and 4.4 Y–O (2.21 Å) bonds per nm², for the two new faces together.", "The slab is bare and stoichiometric. A learned potential (PET-OMat) chose its cut and starting positions, from which r²SCAN relaxed it, with its middle held. A reconstruction may have been missed."], "caution": "Some of these results are doubtful; see the notes after them.", "structure": {"cell": {"a": 13.114, "b": 3.897, "c": 11.737, "beta": 118.43}, "sites": [["Y", "4i", 0.1221, 0, 0.4403], ["Y", "4i", 0.1291, 0, 0.9038], ["Y", "4i", 0.3459, 0, 0.795], ["Bi", "4i", 0.3815, 0, 0.3197], ["O", "4i", 0.0623, 0, 0.1911], ["O", "4i", 0.3108, 0, 0.5922], ["O", "4i", 0.3374, 0, 0.9857]], "relaxed_in": "r²SCAN", "starting_structure": "a guess, made by putting other elements into another crystal's structure, and relaxing or resizing it with learned potentials", "slab": {"atoms": 42, "thickness_A": 17.3, "surface_cell": {"a": 3.9, "b": 11.74, "gamma": 90.0}}}, "values": {"surface_energy_J_per_m2": 0.77, "ionisation_energy_eV": 2.59, "electron_affinity_eV": 2.11, "ionisation_energy_hse06_eV": 2.68, "electron_affinity_hse06_eV": 1.97, "work_function_eV": 2.17, "gap_at_face_eV": 0.0, "tensile_surface_stress_averaged_over_directions_N_per_m": 1.2, "outer_atoms_move_out_from_slab_middle_A": {"O": -0.13}}, "ground_state": {"method": "r²SCAN", "program": "dft", "energy_above_hull_meV_per_atom": 36, "magnetic_order": "none"}, "notes_on_the_results": {"notes": ["The face has states of its own at the Fermi level. Moments or a larger reconstruction could open a gap and lower the energy.", "HSE06 was run on a mesh that is coarse for a slab with no gap, so its band edges are less sure.", "The values leave out spin–orbit coupling, which takes the crystal's gap from 0.48 to 0.47 eV, and can move both band edges.", "The remaining notes are on the crystal's structure and ground state.", "In r²SCAN, a gap as narrow as this crystal's is often half the real one, or less."]}, "run_times": {"this_property": ["The learned potential PET-OMat, first guess at the structure, which DFT may not use (14 atoms): 9 s on 4 vCPUs (Intel Xeon).", "The learned potential PET-OMat, screening and relaxations of candidate slabs, 3 runs (at most 128 atoms): from 53 s (1 face) to 5.6 min (17 faces) on 16 vCPUs, summing to 7.7 min.", "r²SCAN relaxation in a fixed cell, 7 runs (cell with vacuum): from 28 s (28 atoms, 36 k-points, 7 steps) to 1.9 min (56 atoms, 20 k-points, 7 steps) on 16 vCPUs (AMD EPYC), summing to 6.7 min.", "r²SCAN single point, 8 runs: from 21 s (28 atoms, 64 k-points, cell with vacuum) to 93 s (14 atoms, 966 k-points) on 16 vCPUs (AMD EPYC), summing to 6.9 min.", "r²SCAN single point, 2 runs (28 atoms, cell with vacuum): 29 s (15 k-points) and 33 s (12 k-points) on 4 vCPUs (AMD EPYC).", "HSE06 single point with band energies, 2 runs (14 atoms, 81 k-points): 35 s (bands at 3 k-points) and 37 s (bands at 1 k-point) on 16 vCPUs (AMD EPYC).", "r²SCAN single point with band energies, 2 runs (14 atoms, bands at 1 k-point): 14 s (81 k-points) and 17 s (100 k-points) on 4 vCPUs (AMD EPYC).", "r²SCAN single point with band energies (42 atoms, 64 k-points, bands at 32 k-points, cell with vacuum): 60 s on 16 vCPUs (AMD EPYC).", "HSE06 single point, 2 runs (28 atoms, cell with vacuum): 14 min (15 k-points) and 38 min (12 k-points) on 16 vCPUs (AMD EPYC).", "Together these used 20 vCPU-hours.", "These runs were for 3 cuts of its faces together."]}}